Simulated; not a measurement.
{"formula": "MgHg2Se3", "space_group": "Imm2", "property": "point defect", "of": {"defect": "interstitial H"}, "method": {"name": "HSE06 supercell at one k-point, with the atoms held where r²SCAN+rVV10 left them after a search in PBEsol, and corrected for its size", "program": "VASP 6.6.1, with our DFT code for the band gap and the permittivities, and pydefect 0.10.1 for the correction", "known_error": "Hydrogen's levels were 0.09 eV from measured ones on average in eight semiconductors."}, "notes": ["Charges from +1 to −1 were calculated, in a supercell of 48 atoms whose images lie 10.5 Å apart. There, at one mean-value k-point, away from Γ, VASP relaxed twelve defect structures with PBEsol, and then, with r²SCAN+rVV10, the best at each charge that the defect held. A relaxation stops, often at its first step in the second functional, once it is predicted to gain under 4 meV more in the first or 8 meV in the second, and that gain is counted. One that runs out of steps may have up to 50 meV left. The size correction (after Kumagai and Oba) uses a static permittivity of 14.3 to 16.9 by axis, from our DFT code's perturbation theory with r²SCAN. That functional gives this crystal a direct gap of only 0.53 eV, so the permittivity is a rough one, from a coarse k-mesh that avoids the points of high symmetry.", "Only its likeliest places were calculated, so a lower one may have been missed. Only the nearest neighbours are listed, so longer bonds may be left out.", "A shallow level's depth isn't the hybrid's own, since the model takes its mass and permittivity from the study in r²SCAN."], "caution": "Some of these results are doubtful; see the notes after them.", "structure": {"cell": {"a": 4.314, "b": 12.865, "c": 6.041}, "sites": [["Mg", "2a", 0, 0, 0], ["Hg", "4d", 0, 0.3343, 0.0058], ["Se", "2b", 0, 0.5, 0.2712], ["Se", "4d", 0, 0.1619, 0.2479]], "relaxed_in": "r²SCAN+rVV10", "starting_structure": "a calculated one from the Alexandria database"}, "values": {"host_band_gap_eV": 0.97, "stable_charges": [1, 0], "transition_levels": [{"charges": "+1/0", "above_valence_band_eV": 0.97, "below_conduction_band_eV": 0.0, "kind": "shallow donor"}]}, "ground_state": {"method": "r²SCAN+rVV10", "program": "our DFT code", "energy_above_hull_meV_per_atom": 36, "magnetic_order": "none"}, "notes_on_the_results": {"notes": ["VASP then ran HSE06 on two of the defect's structures and on the perfect cell, with the atoms held. Those are the states that were stable in r²SCAN or might become so, and the hybrid hasn't tested any other charge. The valence-band top is the perfect cell's highest level, moved by r²SCAN's step from its k-point to the true top, and the gap of 1.0 eV is HSE06's by our DFT code. These values leave out spin–orbit coupling, which narrows the ground state's gap by 0.08 eV.", "As the Fermi level rises through the gap, the defect's charge goes from +1 to 0. (+1/0) is shallow: no deeper state of its electron was found, and a hydrogen-like model with a calculated band mass of 0.091 free-electron masses binds it by under 0.01 eV. No negative state was found to be stable in the gap.", "Counting from the valence-band top, the study from r²SCAN+rVV10's energies, in the same gap, has (+1/0) shallow, under 0.01 eV from the conduction-band bottom by a hydrogen-like model.", "At a charge of +1, it has 1 Se at 1.49 Å, and one Hg atom has moved 0.8 Å away from it.", "In HSE06 some of the charge is in a band at a charge of 0, so that state is left out.", "These further numbers aren't settled. A state at a charge of 0 isn't counted, since some of the charge is in a band. If it is counted, then by HSE06's own states, at +1 and 0, (+1/0) lies 1.02 eV inside the conduction band. The energy of so spread an electron depends on the cell. At its one k-point, the perfect crystal's lowest empty level lies 1.20 eV above the conduction-band bottom, and the electron gains up to 0.10 eV by exchange with itself.", "The remaining notes are on the crystal's structure and ground state.", "In r²SCAN+rVV10, a gap as narrow as this crystal's is often half the real one, or less."]}, "run_times": {"this_property": ["Our DFT code, r²SCAN single point, 2 runs (6 atoms): 7 s (72 k-points) and 12 s (240 k-points) on 4 vCPUs (Intel Xeon 6975P-C).", "Our DFT code, r²SCAN single point with band energies, 2 runs (6 atoms, 135 k-points): 13 s (bands at 4 k-points) and 34 s (bands at 136 k-points) on 4 vCPUs.", "Our DFT code, HSE06 single point (6 atoms, 135 k-points): 59 s on 16 vCPUs (AMD EPYC).", "Our DFT code, r²SCAN single point with band energies (6 atoms, 135 k-points, bands at 4 k-points): 7 s on 4 vCPUs (AMD EPYC).", "Our DFT code, r²SCAN DFPT permittivity and Born charges with their ground state (6 atoms, 48 k-points): 3.3 min on 4 vCPUs (Intel Xeon 6975P-C).", "Our DFT code, r²SCAN DFPT Γ-point phonons with their ground state (6 atoms, 48 k-points): 7.2 min on 4 vCPUs (AMD EPYC).", "pydefect, finite-size charge corrections, 13 runs: 2 to 3 s each on 4 vCPUs (AMD EPYC), summing to 27 s.", "Its runs, timed or not, include those on the perfect crystal, and the semilocal search for the defect's structures."]}}